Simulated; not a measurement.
{"formula": "MgBeSn2P4", "space_group": "I-4", "property": "Seebeck coefficient against doping and temperature", "of": {"carriers": "holes"}, "method": {"name": "Boltzmann equation at a constant relaxation time, on HSE06's bands with spin–orbit coupling, as our own script fitted them to its levels and r²SCAN's", "program": "The DFT code and BoltzTraP2 26.3.1", "known_error": "In our only tests with gaps over 1 eV in r²SCAN, on three oxides and TiCoSb, whose gaps reach 2.2 eV, it fell short of all 14 measured coefficients, typically by a third."}, "notes": ["BoltzTraP2 interpolated the bands from 389 k-points that symmetry leaves distinct, and misses further points near the edges by about 2 meV.", "Each mass is that of one parabolic band with as many holes and the same conductivity or Seebeck coefficient.", "The values without an axis are for grains of all orientations side by side.", "While one sign of carrier conducts, the coefficient depends on how the relaxation time changes with energy, and not on its length. The second set of values has scattering in proportion to the density of states, which in doped crystals missed measurements by more, nearly always falling short, and sometimes had the wrong sign.", "Doping only moves the Fermi level in the static crystal's bands, which is crude at 10²¹ per cm³. Phonon drag and polarons are left out, and whether the crystal can be so doped or so heated isn't calculated.", "The remaining notes are on the crystal's structure and ground state.", "The gap in r²SCAN is typically 20 to 30% too narrow, by our tests."], "caution": "Some of these results are doubtful; see the notes after them.", "values": {"net_doping_per_cm3": [1e+18, 1e+19, 1e+20, 1e+21], "seebeck_coefficient_microvolt_per_K": {"300 K": [497, 307, 147, 51], "600 K": [623, 426, 240, 94], "900 K": [689, 491, 298, 130]}, "seebeck_coefficient_with_scattering_by_density_of_states_microvolt_per_K": {"300 K": [368, 192, 80, 31], "600 K": [518, 324, 158, 56], "900 K": [598, 401, 217, 79]}, "seebeck_coefficient_by_axis_microvolt_per_K": {"a": {"300 K": [495, 305, 144, 51], "600 K": [620, 423, 237, 95], "900 K": [687, 489, 296, 130]}, "c": {"300 K": [501, 311, 155, 50], "600 K": [631, 434, 248, 93], "900 K": [694, 496, 302, 128]}}, "conductivity_over_relaxation_time_1e18_per_ohm_m_s": {"300 K": [0.054, 0.53, 5.1, 47], "600 K": [0.05, 0.5, 4.9, 47], "900 K": [0.048, 0.48, 4.8, 45]}, "conductivity_over_relaxation_time_by_axis_1e18_per_ohm_m_s": {"a": {"300 K": [0.058, 0.57, 5.4, 48], "600 K": [0.052, 0.52, 5.1, 47], "900 K": [0.05, 0.5, 4.9, 46]}, "c": {"300 K": [0.046, 0.46, 4.5, 47], "600 K": [0.046, 0.46, 4.6, 46], "900 K": [0.045, 0.45, 4.5, 44]}}, "undoped_seebeck_coefficient_microvolt_per_K": {"900 K": -125}, "undoped_seebeck_coefficient_with_scattering_by_density_of_states_microvolt_per_K": {"900 K": -352}, "undoped_seebeck_coefficient_by_axis_microvolt_per_K": {"a": {"900 K": -264}, "c": {"900 K": 366}}, "undoped_conductivity_over_relaxation_time_1e18_per_ohm_m_s": {"900 K": 9.3e-05}, "undoped_conductivity_over_relaxation_time_by_axis_1e18_per_ohm_m_s": {"a": {"900 K": 0.00011}, "c": {"900 K": 6.2e-05}}, "undoped_carriers_of_each_sign_per_cm3": {"900 K": 890000000000000.0}, "fermi_level_below_the_valence_band_top_eV": {"300 K": [-0.07, 0.0, 0.08, 0.27], "600 K": [-0.21, -0.09, 0.04, 0.26], "900 K": [-0.39, -0.21, -0.02, 0.24]}, "conductivity_mass_in_electron_masses": {"300 K": [0.52, 0.53, 0.55, 0.59], "600 K": [0.56, 0.56, 0.57, 0.6], "900 K": [0.59, 0.59, 0.59, 0.62]}, "seebeck_mass_in_electron_masses": {"300 K": [1.0, 1.1, 1.3, 1.7], "600 K": [1.4, 1.4, 1.5, 1.7], "900 K": [1.5, 1.5, 1.6, 1.7]}, "highest_power_factor_over_relaxation_time_1e10_W_per_m_K2_s": {"300 K": 13, "600 K": 43, "900 K": 76}, "doping_at_that_power_factor_per_cm3": {"300 K": 5e+20, "600 K": 7e+20, "900 K": 9e+20}, "seebeck_coefficient_at_that_power_factor_microvolt_per_K": {"300 K": 72, "600 K": 115, "900 K": 134}, "with_a_coefficient_of_at_least_100_microvolt_per_K": {"highest_power_factor_over_relaxation_time_1e10_W_per_m_K2_s": {"300 K": 13}, "doping_at_that_power_factor_per_cm3": {"300 K": 3e+20}, "seebeck_coefficient_at_that_power_factor_microvolt_per_K": {"300 K": 101}}, "gap_of_these_bands_eV": 1.85}, "structure": {"cell": {"a": 5.613, "c": 11.34}, "sites": [["Mg", "2a", 0, 0, 0], ["Be", "2c", 0, 0.5, 0.25], ["Sn", "2b", 0, 0, 0.5], ["Sn", "2d", 0, 0.5, 0.75], ["P", "8g", 0.2251, 0.2739, 0.1346]], "relaxed_in": "r²SCAN", "starting_structure": "a calculated one from the Open Quantum Materials Database"}, "ground_state": {"method": "r²SCAN", "program": "dft", "energy_above_hull_meV_per_atom": 30, "magnetic_order": "none"}, "notes_on_the_results": {"notes": ["The bands are r²SCAN's, corrected by a fit to HSE06's own levels at 56 k-points. Near the edges the fit misses a point that is left out of it by about 3 meV, on average.", "The bands have a gap of 1.85 eV, against a gap of 1.43 eV in r²SCAN with spin–orbit coupling.", "Within 0.3 eV of their top, the valence bands have maxima at Γ (one valley), at Γ (one valley, 0.04 eV lower) and at Γ (one valley, 0.16 eV lower).", "The undoped values hang on the gap, and the coefficient above all on the assumption that electrons and holes have the same relaxation time. At 900 K they hold only for a perfect crystal, since a real one's defects can outnumber so few carriers. At 900 K the coefficient can be tens of μV/K off, since the sums count no state over 18 kT from the Fermi level. At 300 and 600 K the gap is too wide for the sums to give them.", "The highest power factor is sought among the dopings of 10¹⁷ to 10²¹ per cm³ that give the coefficient the carriers' own sign, and leave the Fermi level within 0.5 eV of the gap. At 300 K its coefficient is under 100 μV/K in size, so the carriers' own conduction of heat would leave a poor thermoelectric."]}, "run_times": {"this_property": ["r²SCAN+SOC single point with band energies, 6 runs (8 atoms, 4×4×4 k-mesh): from 7 s (bands at 13 k-points) to 26 s (bands at 151 k-points) on 16 vCPUs (AMD EPYC), summing to 96 s.", "r²SCAN+SOC single point with band energies, 3 runs (8 atoms, 4×4×4 k-mesh): from 12 s (bands at 3 k-points) to 15 s (bands at 8 k-points) on 4 vCPUs (AMD EPYC), summing to 41 s.", "Gaussian-process model of a hybrid's correction to the bands, 3 runs: 2 to 3 s each on 4 vCPUs (AMD EPYC), summing to 8 s.", "HSE06+SOC single point with band energies, 2 runs (8 atoms, 32 k-points, light settings): 75 s (bands at 20 k-points) and 1.9 min (bands at 28 k-points) on 16 vCPUs (AMD EPYC).", "BoltzTraP2, band interpolation and Boltzmann transport (8 atoms, 16 bands, 389 irreducible k-points): 19 s on 4 vCPUs (AMD EPYC).", "BoltzTraP2, band interpolation and search for valleys (8 atoms, 16 bands, 389 irreducible k-points): 20 s on 4 vCPUs (AMD EPYC).", "Together these used 81 vCPU-minutes."]}}